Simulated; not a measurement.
{"material": "amorphous B₅₀Si₅₀ oxynitride with 5% N", "nominal_atomic_percent": {"B": 18.47, "N": 3.15, "O": 59.91, "Si": 18.47}, "how_its_cells_were_made": "The learned potential PET-MAD-S 1.6 cooled 6 melts of about 102 atoms (starting temperature 4200 to 4500 K) at 120 K/ps, with its pressure corrected to DFT's, to 45% of their starting temperature, and then to 300 K in a few ps. VASP, in r²SCAN+rVV10 without spin, then relaxed each glass's atoms and volume at 0 K. Springs kept the hot anions from pairing. So fast a quench leaves more disorder than a real glass has, and the composition may really crystallise or unmix.", "caution": "Some of these results are doubtful; see the notes after them.", "cell": "Number 4 of 6. One cell's values scatter about the glass's.", "atoms_in_the_cell": {"B": 19, "N": 3, "O": 62, "Si": 19}, "structure": {"method": "A learned potential's quench, last relaxed in r²SCAN+rVV10 by our DFT code.", "cubic_cell_side_angstrom": 11.412, "positions_angstrom": {"B": [[9.32, 9.17, 11.41], [0.76, 3.03, 2.77], [6.71, 6.11, 2.52], [4.44, 2.55, 6.51], [1.1, 4.13, 7.47], [7.34, 6.45, 6.12], [3.91, 9.5, 9.82], [5.02, 10.95, 11.38], [10.97, 10.08, 3.87], [9.82, 6.88, 6.9], [4.92, 3.16, 4.21], [3.31, 3.33, 2.23], [8.34, 2.33, 2.67], [7.59, 4.58, 2.04], [1.67, 8.45, 1.49], [10.72, 8.57, 1.96], [5.77, 5.53, 0.18], [5.34, 10.49, 6.62], [6.3, 3.67, 10.14]], "N": [[11.2, 11.19, 4.43], [6.42, 10.04, 7.13], [6.7, 5.4, 1.26]], "O": [[3.6, 1.91, 7.35], [1.93, 7.07, 6.6], [3.06, 1.5, 10.53], [6.71, 5.24, 6.21], [5.9, 7.07, 2.97], [2.61, 9.03, 4.87], [2.46, 6.52, 10.17], [5.14, 9.22, 4.19], [4.16, 6.93, 4.97], [4.18, 10.69, 1.03], [9.51, 2.18, 8.55], [1.23, 2.84, 7.84], [2.82, 9.5, 8.98], [8.49, 6.68, 6.78], [9.99, 8.59, 10.38], [7.52, 3.35, 9.66], [4.06, 2.78, 5.21], [8.59, 1.37, 3.37], [3.13, 4.04, 9.77], [8.04, 3.32, 1.85], [7.75, 5.41, 3.17], [10.32, 7.44, 8.04], [2.72, 7.74, 1.05], [8.38, 0.48, 6.86], [0.13, 2.4, 3.78], [1.59, 1.31, 5.68], [4.22, 10.82, 6.0], [4.32, 8.35, 10.42], [6.75, 7.47, 5.43], [0.97, 4.53, 6.17], [1.33, 10.92, 10.59], [5.66, 2.95, 6.98], [10.51, 1.84, 6.12], [0.18, 9.63, 8.6], [6.26, 3.34, 4.49], [0.51, 1.97, 11.05], [5.35, 2.73, 10.43], [5.99, 4.99, 10.36], [8.36, 10.11, 11.22], [1.51, 6.53, 4.35], [8.58, 1.32, 10.99], [4.61, 10.63, 10.11], [8.23, 3.08, 6.36], [9.89, 3.54, 10.84], [4.5, 3.36, 2.93], [2.11, 3.3, 2.85], [0.39, 8.0, 1.37], [2.04, 0.74, 1.42], [0.85, 4.63, 11.01], [3.43, 11.18, 3.5], [3.44, 3.38, 0.86], [4.63, 6.21, 0.41], [8.96, 9.67, 8.15], [7.3, 0.02, 9.19], [10.78, 8.92, 3.31], [6.23, 0.11, 0.21], [1.65, 0.3, 8.1], [10.67, 6.5, 5.9], [11.37, 3.45, 1.72], [9.57, 8.83, 1.31], [1.89, 9.67, 2.06], [1.1, 5.11, 8.44]], "Si": [[9.16, 1.88, 6.97], [3.82, 10.07, 4.6], [6.78, 3.65, 6.02], [3.52, 7.18, 11.19], [2.01, 1.57, 7.2], [7.77, 10.73, 7.81], [0.82, 6.11, 5.81], [11.35, 3.41, 0.11], [1.88, 5.06, 9.85], [2.63, 7.44, 5.17], [8.89, 2.57, 9.99], [7.61, 0.03, 10.76], [5.51, 7.66, 4.43], [2.91, 10.92, 1.98], [0.12, 1.31, 4.97], [3.77, 2.93, 10.76], [10.19, 8.86, 8.79], [1.71, 0.94, 11.24], [1.49, 10.43, 9.03]]}}, "density": {"method": "The volume that VASP's r²SCAN+rVV10 gave after the learned potential's quench.", "known_error": "It was 4% from the measured density (root mean square) in 45 oxide glasses and dense films.", "g_per_cm3": 1.98}, "thermal_conductivity": {"method": "Calculated by the harmonic theory of Allen and Feldman, in r²SCAN+rVV10 without spin, by our plane-wave PAW DFT code. That relaxed the cell's atoms again at its volume, to 0.003 eV/Å, and found its force constants by perturbation theory, at 500 eV and Γ. They were interpolated to 4×4×4 wavevectors, with the long-ranged forces of the Born charges. A mode's diffusivity sums its couplings to the others by the heat flux, and we gave that sum's delta function a Gaussian's standard deviation of 1.7 meV, which is four spacings of the lower half of the modes. The modes have Bose–Einstein statistics, and the structure is frozen at every temperature. Anharmonicity, the long free paths of sound waves, any electrons' heat and a film's interfaces are left out.", "known_error": "It usually reads low, and it failed its check on films. For about 55 bulk oxide glasses at room temperature, it gave a median 0.8 of the measured value, and 0.65 to 1.1 for eight in ten. About a quarter of those were measured as diffusivities, which we multiplied by our own heat capacities. For 19 oxide and nitride films the median was 0.8 too, but that range was 0.5 to 1.6, and it predicted the changes between one laboratory's films no better than assuming none. In–Zn and In–Ga–Zn oxides read 0.45 to 0.75, and no oxide of Hf or Zr could be checked. Other temperatures are nearly unchecked, and the cold values can be much lower still, as Si₃N₄'s was at 100 K.", "at_300_k_w_per_m_k": 0.647, "along_x_y_and_z_at_300_k_w_per_m_k": [0.735, 0.555, 0.653], "by_temperature_w_per_m_k": {"100 K": 0.339, "150 K": 0.451, "200 K": 0.534, "250 K": 0.597, "300 K": 0.647, "400 K": 0.721, "500 K": 0.772, "600 K": 0.807}}, "dielectric_response": {"method": "Perturbation theory in r²SCAN+rVV10 by our DFT code, on a shifted 2×2×2 mesh, with the ions' part from the harmonic modes at Γ. One soft mode can dominate that part in a cell.", "known_error": "These weren't themselves checked against measurements. In 356 oxide cells both constants were a median 2% above those of a method in VASP, whose static constant erred by about 25% against measured oxides. That one was 1.6 to 1.8 times too high for five of nine films with much La or Zr, and only 0.4 to 0.6 of the four highest measured constants, those of Nb₂O₅, SrTa₂O₆, LaLuO₃ and a bismuth borate.", "electronic_dielectric_constant": 2.14, "static_dielectric_constant": 3.58, "mean_born_charges_e": {"B": 2.1, "N": -1.64, "O": -1.55, "Si": 3.23}}, "notes_on_the_results": {"caution": ["In this cell, as last relaxed in r²SCAN+rVV10 by our DFT code, boron has only two neighbours within 2 Å at 3 of 19 sites. The learned potential's fast quench often leaves such atoms, which a real glass needn't have. In r²SCAN+rVV10, cells with them typically have a harmonic mode at 1,800 to 2,100 cm⁻¹, which cells without them lack."]}, "run_times": ["r²SCAN+rVV10 relaxation, perturbation theory with a field and Allen–Feldman sums in our DFT code (103 atoms): 440 s on 16 vCPUs (AMD EPYC)."]}